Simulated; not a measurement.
{"formula": "HfNbSb", "space_group": "Pmmn", "property": "Bader charges", "method": {"name": "r²SCAN, with Bader's analysis of the density", "program": "our DFT code", "known_error": "In our tests on over 100 crystals, our DFT code's and VASP's mean charges of an element differed by 0.01 e in the median, and by about 0.3 e at most, in perchlorates, where our DFT code's match a calculation with all the electrons."}, "notes": ["A Bader charge is not an oxidation state: in a salt it's usually smaller, and in an alloy it also counts how the atoms share the space.", "Our own script averages the atoms' charges, and gives any maximum of the density on a bond between two like atoms of a non-metal or metalloid to those atoms.", "Electrons between the atoms, as in an electride, count as an atom's unless the density has a maximum there.", "The values leave out spin–orbit coupling."], "caution": "The crystal's structure or ground state is in some doubt; see the notes after the results.", "structure": {"origin_choice": 2, "cell": {"a": 3.68, "b": 4.412, "c": 7.596}, "sites": [["Hf", "2a", 0.25, 0.25, 0.1507], ["Nb", "2b", 0.25, 0.75, 0.5122], ["Sb", "2a", 0.25, 0.25, 0.7725]], "relaxed_in": "r²SCAN", "starting_structure": "a calculated one from the Alexandria database"}, "values": {"mean_charges_e": {"Hf": 1.23, "Nb": 0.35, "Sb": -1.58}, "mean_basin_volumes_Å3": {"Hf": 16.8, "Nb": 17.4, "Sb": 27.4}}, "ground_state": {"method": "r²SCAN", "program": "our DFT code", "energy_above_hull_meV_per_atom": 20, "magnetic_order": "none"}, "notes_on_the_results": {"notes": ["The remaining notes are on the crystal's structure and ground state.", "The crystal lies 20 meV per atom above another structure of this formula, one built by analogy with a form of HfNbP, in space group Pnma."]}, "run_times": {"this_property": ["Our DFT code, r²SCAN single point with Bader charges (6 atoms, 700 k-points): 44 s on 4 vCPUs (Intel Xeon)."]}}